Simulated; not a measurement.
{"formula": "KMgP3O9", "space_group": "P-6c2", "property": "doping limits", "method": {"name": "r²SCAN supercells of the charged native defects, at one k-point, corrected for their size, and set against HSE06's band edges", "program": "VASP 6.6.1, with our DFT code for the band edges and the permittivity, and pydefect 0.10.1 for the correction", "known_error": "Where two crystals' limits differed by 0.75 eV or more, the one with the lower value had reached the higher measured carrier density in 26 of 26 p-type pairs, mostly against three oxides, and 36 of 47 n-type ones, and in wide gaps the limits can be too hopeful by 0.7 eV or more."}, "notes": ["The limits are from vacancies of K, Mg, P and O; the vacancy of a whole P₃O₉ ion; interstitial K, Mg, P and O; the antisites O on K, O on Mg, O on P, K on O, Mg on O, Mg on K, P on O, P on Mg, K on Mg and Mg on P. Net charges are in brackets, with any spin. With its electrons paired, each is taken at its usual charges, or, if it has none, at growing charges of both signs, up to one that is too great for it, and beyond 4 only as far as its ions' full charges lead. Unpaired electrons are tried where one of those states has a level for them. A listed state needn't be the defect's stable one anywhere in the gap, and at a high charge may include carriers that the host traps beside it. No molecular ion was calculated as an interstitial. The supercell has 84 atoms, and its images lie 9.8 Å apart. There, at one mean-value k-point, away from Γ, VASP relaxed 124 defect structures with PBEsol, and then, with r²SCAN, each defect's best at each charge that it held. A relaxation stops, often at its first step in the second functional, once it is predicted to gain under 4 meV more in the first or 8 meV in the second, and that gain is counted. One that runs out of steps may have up to 50 meV left. The size correction (after Kumagai and Oba) uses a static permittivity of 4.9 to 5.3 by axis.", "A limit is the Fermi level at which the first of these native defects costs nothing, and says nothing of whether a dopant dissolves or is shallow.", "The remaining notes are on the crystal's structure and ground state.", "A real form can lie above another if it is made at high pressure or temperature. DFT can also misrank two forms, as r²SCAN puts rutile above anatase, and hcp Co above bcc.", "The gap in r²SCAN is typically 20 to 30% too narrow, by our tests."], "caution": "Some of these results are doubtful; see the notes after them.", "values": {"host_band_gap_eV": 7.01, "p_type_limit_above_valence_band_eV": 0.46, "n_type_limit_below_conduction_band_eV": null, "growth_for_these_limits": "the best for each doping", "are_only_lower_bounds": true}, "structure": {"cell": {"a": 6.623, "c": 9.822}, "sites": [["K", "2a", 0, 0, 0], ["Mg", "2c", "1/3", "2/3", 0], ["P", "6k", 0.4416, 0.049, 0.25], ["O", "6k", 0.4275, 0.2839, 0.25], ["O", "12l", 0.0741, 0.4115, 0.12]], "relaxed_in": "r²SCAN", "starting_structure": "a measured one from the Crystallography Open Database"}, "ground_state": {"method": "r²SCAN", "program": "our DFT code", "energy_above_hull_meV_per_atom": 6, "magnetic_order": "none"}, "notes_on_the_results": {"notes": ["Aligned by the mean electrostatic potential, HSE06's valence-band top lies 0.86 eV below r²SCAN's, and its conduction-band bottom 0.36 eV above r²SCAN's, whose gap is 5.80 eV with the supercell's settings. The chemical potentials are bounded by the crystal's competing phases, calculated in our DFT code with r²SCAN at 0 K, and by O₂ at 1000 K and 1 bar, with free energies from CODATA and the NIST-JANAF tables. Any lower form of its own formula is ignored.", "p-type limit: 0.46 eV, counted from the valence-band top into the gap. With the Fermi level there, P on Mg (3+), interstitial K (+) and interstitial Mg (2+) cost nothing. This is in the growth that favours p-type doping most, with chemical potentials, counted from the elements at 0 K, of −4.18 eV for K, −7.05 eV for Mg, −4.87 eV for P and −1.10 eV for O, in equilibrium with O₂ gas at 1000 K and 1 bar.", "In that growth, with the Fermi level at the valence-band top, the formation energies, in the order in which the donors would pin it, are −1.39 eV for P on Mg (3+), −0.46 eV for interstitial K (+), −0.93 eV for interstitial Mg (2+), −1.00 eV for the P₃O₉ vacancy (3+), 0.23 eV for the O vacancy (2+), 0.57 eV for K on O (3+), 0.24 eV for Mg on K (+), 1.14 eV for P on Mg (2+, spin 1/2), 2.30 eV for interstitial P (3+), 2.40 eV for Mg on O (3+, spin 1/2), 2.06 eV for K on O (2+, spin 1/2), 2.57 eV for Mg on O (2+), 1.57 eV for the O vacancy (+, spin 1/2), 3.64 eV for the P₃O₉ vacancy (2+, spin 1/2), 3.64 eV for interstitial P (2+, spin 1/2), 5.49 eV for P on O (3+), 2.85 eV for K on O (+), 6.66 eV for P on O (2+, spin 1/2), 4.54 eV for O on K (+), 5.26 eV for interstitial Mg (+, spin 1/2), 7.15 eV for O on Mg (+, spin 1/2), 7.26 eV for Mg on O (+, spin 1/2), 7.67 eV for P on O (+) and 8.21 eV for O on P (+, spin 1). For Mg on O (4+) and P on O (5+) there is only a rough estimate from PBEsol, by which each would pin the Fermi level later. P on Mg (3+) has 6 O at 1.72 Å, where Mg had 6 O at 2.07 Å.", "n-type limit: not settled, since a calculation gave no energy for the P vacancy (5−), which might pin first. The structures that did settle put it at 2.15 eV or more, counted from the conduction-band bottom into the gap. With the Fermi level at that value, the K vacancy (−) costs nothing. This is with chemical potentials, counted from the elements at 0 K, of −2.43 eV for K, −3.84 eV for Mg, 0.00 eV for P and −3.27 eV for O, in equilibrium with elemental P, solid KPO₃ from the Materials Project and solid KMg₆(P₃O₁₀)(P₂O₇)₂ from the Materials Project.", "In that growth, with the Fermi level at the conduction-band bottom, the formation energies, in the order in which the acceptors would pin it, are −2.15 eV for the K vacancy (−), −3.14 eV for interstitial O (2−), −4.44 eV for O on K (3−), −2.19 eV for the Mg vacancy (2−), −0.89 eV for K on Mg (−), −0.86 eV for O on K (2−, spin 1/2), −0.23 eV for P on O (−), 0.02 eV for O on Mg (3−, spin 1/2), 0.41 eV for K on O (3−), 0.88 eV for K on O (2−, spin 1/2), 1.56 eV for Mg on P (3−), 2.36 eV for O on P (4−, spin 1/2), 1.00 eV for interstitial O (−, spin 1/2), 2.43 eV for Mg on P (2−, spin 1/2), 2.95 eV for O on Mg (2−), 4.62 eV for O on P (3−), 5.36 eV for Mg on O (2−), 2.76 eV for the Mg vacancy (−, spin 1/2), 3.35 eV for O on K (−), 3.51 eV for K on O (−), 7.33 eV for O on P (2−, spin 1/2), 5.85 eV for Mg on O (−, spin 1/2), 6.98 eV for O on Mg (−, spin 1/2) and 11.17 eV for O on P (−). For O on Mg (4−), O on P (5−), O on P (7−), a lower form of Mg on O (2−) and Mg on O (4−) there is only a rough estimate from PBEsol, by which each would pin the Fermi level later. Around the K vacancy (−), its 6 nearest O (at first 2.78 Å away) move about 0.1 Å outwards.", "HSE06 often falls short in a gap this wide. DD-RSH-CAM, a hybrid whose exact exchange follows the crystal's screening in r²SCAN, puts the band edges 10.1 eV apart, by our DFT code and without spin–orbit coupling. In oxides that is often 0.5 eV or more too wide. With its edges in place of HSE06's, the same defects would give a p-type limit of 2.64 eV. That can't be trusted across so large a difference, but the limits from HSE06 are probably too hopeful.", "Interstitial P (5+), interstitial P (4+), O on K (3+), O on K (2+), O on Mg (2+), O on P (3+), O on P (2+), P on O (7+) and P on O (6+) are left out, since each doesn't hold that charge here, and takes electrons from the valence band or from distant atoms. P on O (3−) and P on O (2−) are left out, since each doesn't hold that charge here, and gives electrons to the conduction band or to distant atoms. Whether a defect holds a charge was tested only in PBEsol or r²SCAN, so a state that is left out might be held with the Fermi level between r²SCAN's band edge and HSE06's. The p-type limit lies beyond r²SCAN's own band edge, so such a state could pin the Fermi level sooner. One of the runs for each of O on P (+, spin 1), O on P (3+), O on K (−), O on K (3−) and O on P (5−) gave no usable energy, so a cheaper form may have been missed. A hole or an electron in a wide orbital that is made of a band's own states is taken to move with that band's edge from r²SCAN to HSE06. The formation energies above include that change, which is 0.36 eV for interstitial Mg (+, spin 1/2) and 0.86 eV for O on Mg (+, spin 1/2).", "A self-trapped hole in the perfect crystal, which isn't counted here, costs nothing with the Fermi level 0.82 eV above the valence-band top, so by this method it pins the Fermi level there first.", "The remaining notes are on the crystal's structure and ground state.", "The crystal lies 6 meV per atom above another structure of this formula, one from our own calculations in space group R3."]}, "run_times": {"this_property": ["Our DFT code, r²SCAN single point (28 atoms, 48 k-points): 18 s on 4 vCPUs (AMD EPYC).", "Our DFT code, HSE06 single point with band energies (28 atoms, 18 k-points, bands at 1 k-point): 48 s on 16 vCPUs (AMD EPYC).", "Our DFT code, r²SCAN single point with band energies (28 atoms, 75 k-points, bands at 4 k-points): 18 s on 4 vCPUs (AMD EPYC).", "Our DFT code, r²SCAN DFPT Γ-point phonons, permittivity and Born charges with their ground state (28 atoms, 48 k-points, further k-points of its own for the field's response): 70 s on 16 vCPUs (AMD EPYC).", "pydefect, finite-size charge corrections, 169 runs: 2 to 4 s each on 4 vCPUs, summing to 6.6 min.", "Our DFT code, r²SCAN DFPT permittivity and Born charges with their ground state (28 atoms, 48 k-points, further k-points of its own for the field's response): 17 s on 16 vCPUs (AMD EPYC).", "Our DFT code, RPA@r²SCAN dielectric matrix at one q-point with its ground state (28 atoms, 4 k-points, 1,556 empty bands, 150 eV screening cutoff): 70 s on 16 vCPUs (Intel Xeon).", "Our DFT code, DD-RSH-CAM single point (28 atoms, 18 k-points): 42 s on 16 vCPUs (AMD EPYC).", "Our DFT code, DD-RSH-CAM's screened stand-in single point with band energies (28 atoms, 18 k-points, bands at 1 k-point): 60 s on 16 vCPUs (AMD EPYC).", "Its runs, timed or not, include those on the perfect crystal, and any on an element, but not those behind its hull of competing phases."]}}